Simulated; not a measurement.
{"what": "Modifying a surface, as before an etch: OH replaced by F, on hydroxylated monoclinic ZrO₂(001), with 7.5 bridging OH per nm²", "coverage": "4 exchanges in the cell, which is 3.7 per nm², or 1 for each (1×1) cell of the unreconstructed face", "series": "The coverage changes, through 1, 2, 4, 6 and 8 in the cell.", "method": "Plane-wave PAW DFT in our DFT code, with a smooth cutoff centred on 570 eV, a Γ-centred 2×2 mesh, a dipole correction, and Gaussian smearing of 0.02 eV, extrapolated to zero. Slabs and gases were relaxed in r²SCAN+rVV10. RPBE, rev-vdW-DF2 and HSE06 are single points on the r²SCAN+rVV10 structures and lattice, and of those only rev-vdW-DF2 has dispersion. The cell keeps the untreated lattice, so a modified layer can be strained. Energies have no zero-point, thermal or spin–orbit terms, and none is a barrier. Each slab's energy had a search for lower electronic states, spin-polarised ones included (a lighter one in HSE06). Each gas is the lowest of a few shapes, in each functional's own lowest spin, which needn't be the measured ground state.", "starting_surface": "Zr₃₂H₁₆O₇₂, over 107.3 Å². The slab was cut from the bulk crystal, with 4 trilayers, of which the lowest is held. Water was split on it, at places that were sought with the learned potential PET-MAD and ranked in r²SCAN+rVV10. Its back has the same ending, which is held too.", "search": "Basin hopping with short anneals, on the learned potentials PET-MAD-XS and PET-MAD-S (1.6), which have no spin, tried 7,729 structures, with the added atoms on the surface, in its bonds and beneath it. The lowest structures on like materials and with other added elements were also tried here, first on a learned potential. The surface's own atoms could move, but none was added or lost beyond the exchange, which fixes only the net composition. A structure didn't count if a molecule had come off (but for a hydride that hydrogen bonds hold), if two like added atoms had bonded, if one lay among the held atoms, or if it stood over 6 Å above the starting top. DFT calculated 16 of them and relaxed 11, with PET-MAD-S choosing the optimiser's steps. The lowest in this cell needn't be the real surface's form, nor one that it can reach.", "known_errors": "This surface's values haven't been checked against measurements. On elemental metals, r²SCAN+rVV10 overbound 14 measured adatoms by a mean 12% of their bonds (0.41 eV), and RPBE erred by 5%. Against nine measured enthalpies of reactions among main-group gases, the bare electronic energies were off by a mean 2% (0.16 eV) in r²SCAN+rVV10, 8% in RPBE, 5% in rev-vdW-DF2 and 2% in HSE06. Against four of tungsten's fluorides, which also lack spin–orbit coupling, r²SCAN+rVV10 overbound by a mean 7% (0.9 eV). Removal energies haven't been checked against measurements, and aren't etch rates. They can jump by several eV between coverages, with how well the hole heals. Of about 1,600 whose remaining atoms another calculation also reached, a fifth were over 10% lower with the rest in its lowest known form. RPBE's removal energies can be far below the others'. In one test each on Si, TiN and HfO₂, relaxing the slabs in RPBE at its own volume raised them by 1, 5 and 19% (up to 0.65 eV), which closed under a fifth of that difference. A second search, twice as hard and from another seed, ended over 0.05 eV a cell above or below the first in 3 of 78 plain overlayers, and in 33 of 76 rebuilt layers. Those 33 differed by a median 3% of the mean reaction energy (0.04 eV), and four by over 10%. On the same structures and one k-point, VASP differed from our DFT code by a mean 0.7% in both 173 reaction energies (0.01 eV) and 100 removal energies (0.03 eV).", "lowest_structure_in_r²SCAN+rVV10": "The added atoms lie on the surface, and break none of its back bonds.", "reaction_energies_eV (negative is downhill)": [{"reaction": "OH(surface) + HF(g) → F(surface) + H₂O(g)", "mean_from_the_starting_surface": {"r²SCAN+rVV10": -0.48, "RPBE": -0.57, "rev-vdW-DF2": -0.44, "HSE06": -0.49}, "methods_on_its_sign": "they agree", "mean_from_2_to_4_in_the_cell": {"r²SCAN+rVV10": -0.47, "RPBE": -0.55, "rev-vdW-DF2": -0.43, "HSE06": -0.48}}, {"reaction": "OH(surface) + 1/2 F₂(g) → F(surface) + 1/2 O₂(g) + 1/2 H₂(g)", "mean_from_the_starting_surface": {"r²SCAN+rVV10": -0.81, "RPBE": -0.9, "rev-vdW-DF2": -0.73, "HSE06": -0.78}, "methods_on_its_sign": "they agree"}], "the_modified_layer": {"about": "All in r²SCAN+rVV10, as means over each group. For the surface's own atoms, two numbers are the values before and after the modification. Bonds are judged by distance. A back bond joins two of the starting surface's atoms, other than H and terminal groups, and counts as broken once it's 25% longer or another atom has gone into it. ICOHP (more negative for a stronger covalent bond, and not a bond energy) and the bond order ICOBI come from our DFT code's own, still provisional projection, and compare only between bonds of the same elements. Bader's charges are left out where their basins are in doubt. Löwdin's depend on the projection, and show only trends.", "added_atoms": [{"atoms": "4 F, bonded to 2 Zr", "height_over_those_Å": 1.27, "Bader_charge_e": -0.77, "Löwdin_charge_e": -0.48, "F–Zr": {"length_Å": 2.146, "ICOHP_eV": -3.49, "ICOBI": 0.38}}], "lowest_and_highest_added_atom_over_the_starting_top_Å": [-0.55, -0.55], "mean_distance_to_the_nearest_like_added_atom_Å": {"F": 5.13}, "the_surface's_atoms": [{"atoms": "8 Zr, bonded to 1 F of the added atoms", "rise_Å": 0.0, "Bader_charge_e": [2.66, 2.68], "change_of_Löwdin_charge_e": 0.05, "back_bonds_an_atom": {"before": 6.5, "kept": 5.5, "lost_in_the_exchange": 1.0}, "kept_back_bonds": {"to": "O", "length_Å": [2.139, 2.137], "ICOHP_eV": [-4.35, -4.36], "ICOBI": [0.578, 0.585]}}], "broken_back_bonds_in_the_cell": 0}, "levels_eV": {"about": "The edges are the highest filled and lowest empty levels on the mesh, from the vacuum over the top face. The whole slab's are often states of its untreated back, so the upper half's take only levels with a third or more of their weight above about the starting slab's middle, and can jump by 1 eV or more as a level crosses that share. They are a thin slab's, which may be surface states, and aren't the bulk's ionisation energy or electron affinity.", "edges": {"r²SCAN+rVV10": {"before": {"whole_slab": [-7.09, -2.69], "upper_half": [-7.09, -2.69]}, "after": {"whole_slab": [-7.84, -3.42], "upper_half": [-7.85, -3.42]}}, "HSE06": {"before": {"whole_slab": [-7.84, -2.32], "upper_half": [-7.84, -2.32]}, "after": {"whole_slab": [-8.6, -3.07], "upper_half": [-8.61, -3.07]}}}, "rise_of_the_vacuum_level_over_the_held_atoms'_potential": {"r²SCAN+rVV10": 0.73, "RPBE": 0.71, "rev-vdW-DF2": 0.71, "HSE06": 0.74}}, "other_structures": {"others_that_r²SCAN+rVV10_relaxed_to_within_0.01_to_0.2_eV_a_cell": 2, "some_with_other_sites_or_bonds (which needn't be the next lowest)": [{"r²SCAN+rVV10_energy_above_this_one_eV_a_cell": 0.61, "added_atoms": "4 F bonded to 2 Zr. Broken bonds of the surface's own: 1."}]}, "structure": {"about": "Relaxed in r²SCAN+rVV10, in Cartesian Å, and without its 76 deepest atoms.", "cell": [[10.255, 0.0, 0.0], [0.0, 10.464, 0.0], [0.0, 0.0, 31.0]], "added": ["F 2.94 9.13 13.00", "F 2.94 3.90 13.00", "F 8.07 9.13 13.00", "F 8.07 3.90 13.00"], "others": ["H 1.11 5.04 12.88", "H 1.11 10.27 12.88", "H 6.24 5.04 12.88", "H 6.24 10.27 12.87", "O 2.43 6.54 12.77", "O 7.56 1.30 12.77", "O 7.56 6.54 12.77", "O 2.43 1.30 12.77", "O 0.50 4.43 12.42", "O 0.50 9.66 12.42", "O 5.62 4.43 12.42", "O 5.62 9.66 12.42", "Zr 3.80 5.47 11.86", "Zr 3.80 0.24 11.86", "Zr 8.93 0.24 11.86", "Zr 8.93 5.47 11.86", "Zr 1.70 2.78 11.62", "Zr 1.70 8.01 11.62", "Zr 6.83 8.01 11.62", "Zr 6.83 2.78 11.62", "O 10.20 1.76 11.31", "O 10.20 6.99 11.31", "O 5.08 1.76 11.31", "O 5.08 6.99 11.31", "O 3.22 9.21 10.52", "O 3.22 3.98 10.52", "O 8.35 9.21 10.52", "O 8.34 3.98 10.52", "O 2.77 1.30 10.22", "O 2.77 6.53 10.22", "O 7.90 6.53 10.22", "O 7.90 1.30 10.22", "O 0.88 3.55 9.69", "O 0.88 8.78 9.69", "O 6.01 8.78 9.68", "O 6.01 3.55 9.68"]}, "run_times": ["r²SCAN+rVV10 relaxation of the starting surface in our DFT code, with other functionals' single points (120 atoms): 1,897 s on 16 vCPUs (Intel Xeon).", "r²SCAN+rVV10 relaxations of a gas in our DFT code, with other functionals' single points, 5 runs (2 to 3 atoms): 29 to 1,851 s each on 8 vCPUs (AMD EPYC).", "relaxations with the treatment undone, on the learned potential PET-MAD-S (1.6): 319 s on 16 vCPUs (Intel Xeon).", "HSE06 single points in our DFT code, from r²SCAN+rVV10's states (120 atoms): 1,622 s on 32 vCPUs (AMD EPYC 9755).", "basin hopping on the learned potentials PET-MAD-XS and PET-MAD-S (1.6), 2 runs (116 atoms): 1,269 to 1,577 s each on 16 vCPUs (AMD EPYC).", "r²SCAN+rVV10 relaxations of a coverage's candidates in our DFT code, with other functionals' single points (116 atoms): 3,532 s on 16 vCPUs (Intel Xeon).", "relaxations with a learned potential, and not DFT, 3 runs (116 atoms): 1 to 4 s each on one shared H100.", "a look for atoms to remove, on the learned potential PET-MAD-S (1.6): 2 s on 16 vCPUs (AMD EPYC).", "HSE06 single points in our DFT code, from r²SCAN+rVV10's states (116 atoms): 44 s on one H100."]}